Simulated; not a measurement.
{"reaction": "[Zn(C₂H₃O₂)₂(H₂O)₄] + C₂H₃O₂⁻ ⇌ [Zn(C₂H₃O₂)₃(H₂O)₃]⁻ + H₂O", "what": "Binding of C₂H₃O₂⁻, to give Zn(II) with 3 × acetate, at a net charge of −1", "ligand": {"name": "acetate", "as_a_neutral_molecule": "C₂H₄O₂", "SMILES_without_its_movable_protons,_and_with_its_donors_numbered": "[O-:1]C(C)=[O:2]"}, "about": "An equilibrium in water at 25 °C and infinite dilution, of the sort that decides what wet etches, cleans and polishes dissolve and keep in solution. A complex here has one central atom, and is given in its lowest form found, with whatever number of bound waters that has. Ions and ligands are crossed to fill series, so many of these species would really precipitate, polymerise or react further, or form too slowly to be seen, and none of that is considered.", "series": ["Binding of C₂H₃O₂⁻, to give M(II) with 3 × acetate, at a net charge of −1", "Binding of L, with a charge of −1, to give Zn(II) with 3 × L, at a net charge of −1", "Binding of C₂H₃O₂⁻, to give Zn(II) with n × acetate, at a net charge of +2 − n"], "method": {"solvent": "There are two models of the water, both inside a continuum. The fuller one gives each solute 12 explicit outer waters, beyond any that are bound to its centre. The other has no outer waters. The continuum has no hydrogen bonds, and hydrates small or highly charged ions too weakly, so without outer waters a reaction that neutralises charge is often too favourable by many powers of ten.", "structures": "The learned potential OrbMol-v2, with a cheap continuum and corrections from DFT, searched the number of bound waters, the donors, the protons' places, the shape and the conformation. The lowest forms were then relaxed in B3LYP-D4 by PySCF, in C-PCM water with SMD's radii, with def2-SVP on H to F, def2-TZVP on heavier atoms (less the main groups' f functions), and diffuse functions on N, chalcogens and halogens. They were ranked by their free energy in ωB97M-V, the main method, less 8 kJ/mol for each bound water, which is our estimate of its gain from outer waters. The lowest was given outer waters, as were any close second and any likely form with one or two more bound waters, which may last only among outer ones. The lowest of those was then taken, by that method and the potential's vibrations, or by DFT's own where those were in doubt. It's used in every method. The model with no outer waters uses the form from which that cluster was begun, which needn't be its own lowest. Except under its clusters, a species is described below as it is with no outer waters.", "outer_waters": "The learned potential searched about 250 arrangements of the outer waters on that form, and B3LYP-D4 relaxed the whole of the likeliest cluster in which the solute keeps its protons and ligands. Its vibrations are from one-sided differences of DFT's forces, less the potential's estimate of their anharmonic error. A solute X has the chemical potential of X(H₂O)₁₂, less that of (H₂O)₁₂ at a twelfth of the liquid's concentration. One minimum so stands for the liquid's many arrangements. Bound waters may come off as it relaxes, which leaves more than 12 outer ones, and those further ones are subtracted at water's own chemical potential. The solute's conformation isn't searched again among the waters, so it may keep an inner hydrogen bond that they would really open. A free ligand, or an ion with only water's ligands, usually has the mean of two or three independent searches. Any CCSD(T) value with outer waters is ωB97M-V's, plus what CCSD(T) changes in the reaction without them, in which each proton is for this counted as H₃O⁺ less H₂O. There is none if a species has another form among the waters.", "free_energies": "All methods share the terms for nuclear motion: a rigid rotor with B3LYP-D4's unscaled harmonic vibrations, from differences of its forces, with Grimme's free-rotor entropy for modes under about 100 cm⁻¹. Small imaginary wavenumbers, which waters' nearly free turns often give, count as real. The terms include the spin's multiplicity and the symmetry number, which for a complex and its clusters is that of its donors on the nearest ideal polyhedron, halved if it's chiral and its ligand isn't. A linear complex has the whole molecule's, if that is larger. Other forms, conformers and orbital degeneracy aren't counted. Solutes are at 1 mol/L, and water is the pure liquid.", "energies": "Final energies are single points by PySCF, in the def2-TZVPD basis with density fitting, in SMD's continuum of water at 25 °C, with SMD18's radii for Br and I and at least 2 Å for each metal. Elements past Kr have def2's scalar-relativistic core potentials, and there is no other relativity, no spin–orbit coupling and no counterpoise correction. The second continuum is C-PCM, with 1.2 times the van der Waals radii (1.32 Å for H, and at least 2.4 Å for metals) and no surface tensions. The values in a vacuum are on the same structures. There most ions with two or more negative charges don't bind their last electrons, which only the basis holds in.", "water": "With outer waters, a water molecule's chemical potential is the step from (H₂O)₁₂ to (H₂O)₁₃, by the means of about 16 searches of each. Without them, it's that of one molecule in the continuum, at 55.34 mol/L.", "properties": "Charges, spins and Wiberg's bond orders are of ωB97M-V's orbitals in SMD, in intrinsic atomic orbitals that are built on the free atoms' Hartree–Fock orbitals. The frontier levels are that calculation's too, where the lowest empty one is often a diffuse state, and the dipole is about the centre of mass.", "tests": "Of 464 species that were searched again with twice the starts, 13 came out over 14 kJ/mol lower with outer waters, which is 2.5 powers of ten in a constant, and 13 as much higher. The largest fall was 25 kJ/mol. Of 925 searches of outer waters on ions that had several, 1 ended over 25 kJ/mol above their middle one, or the lower of two. Such a stray is left out, but wouldn't be noticed in a complex with a ligand, which nearly always has only one. In 189 reactions with no outer waters, ωB97M-V/def2-QZVPPD was 2.9 kJ/mol from the main method on average (4.2% of their free energies' mean size). In 189 reactions with no outer waters, ωB97M-V by Psi4 was 0.9 kJ/mol from the main method on average (1.3% of their free energies' mean size).", "runs": "The runs below include those on rival forms, whose warnings needn't apply to the forms that are used."}, "results": [{"model": "with 12 outer waters", "equation": "[Zn(C₂H₃O₂)₂(H₂O)₄] + C₂H₃O₂⁻ ⇌ [Zn(C₂H₃O₂)₃(H₂O)₃]⁻ + H₂O", "known_error": "Against 553 binding constants that were measured, or follow from measured constants, ωB97M-V's values with 12 outer waters were 2.5 powers of ten off on average (50% of their mean size), with a mean error of +1.8. The other methods' average misses were: PBE0-D3(BJ) 3.3, r²SCAN-D4 2.9, CCSD(T) 2.5 (on 131). Between like-charged cases that differ only in the ion or the ligand, the 2741 changes were off by 67% of their measured mean size, and 92% of the 1754 of a power of ten or more had the right sign. Within one oxidation state, the 2708 changes were off by 67% of their measured mean size, and 92% of the 1736 of a power of ten or more had the right sign. The check of ωB97M-V, whose marks were 2 powers of ten, 50% and 85%, was missed. For the 270 with a ligand that we class, like this one, as binding by one donor, the mean error was +0.3, with a standard deviation of 1.9. For the 16 with this case's charges, the mean error was −0.1, with a standard deviation of 2.0. For the 45 with this ion, the mean error was +2.7, with a standard deviation of 2.1. For the 17 with this ligand, the mean error was +0.6, with a standard deviation of 1.3.", "scatter": "Independent searches of one solute's outer waters scatter by about 6 kJ/mol, which here is a standard deviation of about 1.5 in the value.", "log₁₀ K of binding": {"ωB97M-V": 0.2, "PBE0-D3(BJ)": 0.2, "r²SCAN-D4": -0.5}, "agreement": "The 3 methods differ in sign, and span 0.7. They share the structures and the model of the water, whose errors aren't in that spread."}, {"model": "with no outer waters", "equation": "[Zn(C₂H₃O₂)₂(H₂O)₄] + C₂H₃O₂⁻ ⇌ [Zn(C₂H₃O₂)₃(H₂O)₃]⁻ + H₂O", "known_error": "Against 553 binding constants that were measured, or follow from measured constants, ωB97M-V's values with no outer waters were 9.3 powers of ten off on average (185% of their mean size), with a mean error of +9.3. The other methods' average misses were: PBE0-D3(BJ) 10.0, r²SCAN-D4 10.1, LC-ωPBE-D3(BJ) 10.4, CCSD(T) 9.1 (on 188). Between like-charged cases that differ only in the ion or the ligand, the 2741 changes were off by 121% of their measured mean size, and 93% of the 1754 of a power of ten or more had the right sign. Within one oxidation state, the 2708 changes were off by 120% of their measured mean size, and 93% of the 1736 of a power of ten or more had the right sign. The check of ωB97M-V, whose marks were 2 powers of ten, 50% and 85%, was missed. For the 270 with a ligand that we class, like this one, as binding by one donor, the mean error was +6.9, with a standard deviation of 5.1. For the 16 with this case's charges, the mean error was +8.7, with a standard deviation of 4.2. For the 45 with this ion, the mean error was +8.0, with a standard deviation of 5.3. For the 17 with this ligand, the mean error was +5.8, with a standard deviation of 2.4.", "log₁₀ K of binding": {"ωB97M-V": 3.8, "PBE0-D3(BJ)": 3.3, "r²SCAN-D4": 4.2, "LC-ωPBE-D3(BJ)": 3.1}, "agreement": "The 4 methods agree in sign, and span 1.1, or 29% of ωB97M-V's value. They share the structures and the model of the water, whose errors aren't in that spread.", "in_another_continuum": {"ωB97M-V in C-PCM": 6.2}}], "free_energy's_parts_kJ_per_mol": {"ωB97M-V energy in a vacuum": -208.4, "ωB97M-V SMD solvation": 157.0, "B3LYP-D4 nuclear motion, with spin and symmetry": 29.6, "total with no outer waters": -21.8, "ωB97M-V change to the model with outer waters": 20.7, "total with 12 outer waters": -1.2}, "species": [{"species": "[Zn(C₂H₃O₂)₂(H₂O)₄]", "spin": "singlet", "coordination_number": 6, "shape": "octahedral", "opposite_each_other": ["H₂O and H₂O", "H₂O and H₂O", "carboxyl O of C₂H₃O₂ and carboxyl O of C₂H₃O₂"], "bonds_to_the_centre": [{"donor": "carboxyl O of C₂H₃O₂", "B3LYP-D4_lengths_Å": [2.06, 2.061], "ωB97M-V_bond_orders": [0.14, 0.14]}, {"donor": "H₂O", "B3LYP-D4_lengths_Å": [2.149, 2.15, 2.194, 2.195], "ωB97M-V_bond_orders": [0.11, 0.11, 0.09, 0.09]}], "ωB97M-V_charges_e": {"Zn": 1.55, "C₂H₃O₂, on average": -0.78, "H₂O, on average": 0.0}, "most_positive_proton": {"on": "O", "ωB97M-V_charge_e": 0.428, "B3LYP-D4_bond_length_Å": 0.971}, "ωB97M-V_levels_eV": {"highest filled": -10.196, "lowest empty": 0.564}, "ωB97M-V_dipole_D": 12.65, "ωB97M-V_SMD_solvation_energy_kJ_per_mol": -135.2, "B3LYP-D4_zero_point_energy_kJ_per_mol": 520.7, "symmetry_number": 8, "searched": {"relaxations by the learned potential": 220, "constitutions ranked by DFT": 29, "forms that DFT began to relax": 9}, "other_forms": [{"form": "[Zn(C₂H₃O₂)₂(H₂O)₃]", "spin": "singlet", "shape": "octahedral", "donors": {"carboxyl O of C₂H₃O₂": 3, "H₂O": 3}, "free_energy_above_it_with_no_outer_waters_kJ_per_mol": {"ωB97M-V": -8.1, "PBE0-D3(BJ)": -5.4, "r²SCAN-D4": -3.3, "LC-ωPBE-D3(BJ)": -9.8}}, {"form": "[Zn(C₂H₃O₂)₂(H₂O)₂]", "spin": "singlet", "shape": "octahedral", "donors": {"carboxyl O of C₂H₃O₂": 4, "H₂O": 2}, "free_energy_above_it_with_no_outer_waters_kJ_per_mol": {"ωB97M-V": -11.4, "PBE0-D3(BJ)": -6.9, "r²SCAN-D4": -2.2, "LC-ωPBE-D3(BJ)": -15.5}}], "forms_compared_with_outer_waters": {"about": "Each is from its own search, and as DFT left it. Their free energies are by ωB97M-V and the learned potential's vibrations, and are unsure by about 10 kJ/mol. ", "forms": [{"form": "[Zn(C₂H₃O₂)₂(H₂O)₄]", "spin": "singlet", "shape": "octahedral", "donors": {"carboxyl O of C₂H₃O₂": 2, "H₂O": 4}, "free_energy_kJ_per_mol": 0}, {"form": "[Zn(C₂H₃O₂)₂(H₂O)₃]", "spin": "singlet", "shape": "octahedral", "donors": {"carboxyl O of C₂H₃O₂": 3, "H₂O": 3}, "free_energy_kJ_per_mol": 7}]}, "its_clusters_with_outer_waters": [{"hydrogen_bonds_given_to_the_outer_waters": 5, "hydrogen_bonds_taken_from_them": 7, "ωB97M-V_charge_on_them_e": -0.07, "B3LYP-D4_bonds_to_the_centre_Å": {"carboxyl O of C₂H₃O₂": [2.117, 2.152], "H₂O": [2.117, 2.14, 2.149, 2.157]}, "ωB97M-V_chemical_potential_less_that_with_no_outer_waters_kJ_per_mol": -15.5}]}, {"species": "C₂H₃O₂⁻", "spin": "singlet", "ωB97M-V_most_negative_donor's_charge_e": -0.8, "ωB97M-V_levels_eV": {"highest filled": -9.431, "lowest empty": 1.207}, "ωB97M-V_dipole_D": 5.56, "ωB97M-V_SMD_solvation_energy_kJ_per_mol": -301.2, "B3LYP-D4_zero_point_energy_kJ_per_mol": 126.5, "symmetry_number": 1, "searched": {"relaxations by the learned potential": 132, "constitutions ranked by DFT": 1, "forms that DFT began to relax": 1}, "its_clusters_with_outer_waters": [{"hydrogen_bonds_given_to_the_outer_waters": 0, "hydrogen_bonds_taken_from_them": 5, "ωB97M-V_charge_on_them_e": -0.38, "ωB97M-V_chemical_potential_less_that_with_no_outer_waters_kJ_per_mol": -10.3}, {"hydrogen_bonds_given_to_the_outer_waters": 0, "hydrogen_bonds_taken_from_them": 6, "ωB97M-V_charge_on_them_e": -0.39, "ωB97M-V_chemical_potential_less_that_with_no_outer_waters_kJ_per_mol": -15.6}, {"hydrogen_bonds_given_to_the_outer_waters": 0, "hydrogen_bonds_taken_from_them": 5, "ωB97M-V_charge_on_them_e": -0.39, "ωB97M-V_chemical_potential_less_that_with_no_outer_waters_kJ_per_mol": -14.6}]}, {"species": "[Zn(C₂H₃O₂)₃(H₂O)₃]⁻", "spin": "singlet", "coordination_number": 6, "shape": "octahedral", "opposite_each_other": ["H₂O and H₂O", "H₂O and carboxyl O of C₂H₃O₂", "carboxyl O of C₂H₃O₂ and carboxyl O of C₂H₃O₂"], "bonds_to_the_centre": [{"donor": "carboxyl O of C₂H₃O₂", "B3LYP-D4_lengths_Å": [2.075, 2.087, 2.089], "ωB97M-V_bond_orders": [0.13, 0.13, 0.13]}, {"donor": "H₂O", "B3LYP-D4_lengths_Å": [2.148, 2.227, 2.258], "ωB97M-V_bond_orders": [0.1, 0.09, 0.09]}], "ωB97M-V_charges_e": {"Zn": 1.54, "C₂H₃O₂, on average": -0.8, "H₂O, on average": -0.05}, "most_positive_proton": {"on": "O", "ωB97M-V_charge_e": 0.415, "B3LYP-D4_bond_length_Å": 0.97}, "ωB97M-V_levels_eV": {"highest filled": -9.989, "lowest empty": 0.79}, "ωB97M-V_dipole_D": 1.87, "ωB97M-V_SMD_solvation_energy_kJ_per_mol": -248.6, "B3LYP-D4_zero_point_energy_kJ_per_mol": 595.8, "symmetry_number": 2, "searched": {"relaxations by the learned potential": 264, "constitutions ranked by DFT": 26, "forms that DFT began to relax": 9}, "other_forms": [{"form": "[Zn(C₂H₃O₂)₃(H₂O)₂]⁻", "spin": "singlet", "shape": "trigonal bipyramidal", "donors": {"carboxyl O of C₂H₃O₂": 3, "H₂O": 2}, "free_energy_above_it_with_no_outer_waters_kJ_per_mol": {"ωB97M-V": -6.5, "PBE0-D3(BJ)": -14.5, "r²SCAN-D4": -5.4, "LC-ωPBE-D3(BJ)": -16.1}}, {"form": "[Zn(C₂H₃O₂)₃]⁻", "spin": "singlet", "shape": "octahedral", "donors": {"carboxyl O of C₂H₃O₂": 6}, "free_energy_above_it_with_no_outer_waters_kJ_per_mol": {"ωB97M-V": -18.0, "PBE0-D3(BJ)": -15.3, "r²SCAN-D4": -6.7, "LC-ωPBE-D3(BJ)": -27.2}}], "B3LYP-D4_harmonic_wavenumbers_cm⁻¹": "19 23 34 37 44 51 52 61 74 84 99 127 133 136 143 157 161 172 175 185 191 207 220 259 269 279 292 443 495 499 511 512 569 589 609 611 622 662 663 667 670 724 873 889 920 961 964 1012 1020 1022 1026 1046 1046 1046 1343 1345 1346 1399 1400 1404 1420 1421 1427 1454 1462 1464 1539 1542 1553 1603 1611 1635 3001 3040 3040 3043 3124 3124 3124 3160 3160 3160 3449 3476 3573 3603 3801", "B3LYP-D4_atoms_Å": "Zn 0.000 0.000 0.000; O -0.417 -1.622 1.245; C -0.831 -1.541 2.447; C -1.074 -2.836 3.190; O -1.014 -0.443 3.046; H -1.322 -3.653 2.500; H -1.865 -2.714 3.943; H -0.143 -3.105 3.719; O -1.037 -0.856 -1.581; C -0.604 -1.665 -2.466; C -1.611 -2.155 -3.485; O 0.588 -2.071 -2.527; H -2.395 -2.732 -2.967; H -2.103 -1.294 -3.963; H -1.140 -2.786 -4.249; O 0.448 1.722 -1.094; C 0.281 2.920 -0.693; C 0.658 4.034 -1.645; O -0.206 3.214 0.436; H 0.999 4.921 -1.094; H 1.425 3.707 -2.360; H -0.244 4.316 -2.213; O -1.835 1.009 0.759; O 1.863 -0.904 -0.572; O 0.984 0.994 1.773; H -1.463 1.921 0.785; H -1.804 0.693 1.687; H 1.517 -1.401 -1.378; H 2.482 -0.240 -0.914; H 0.688 1.914 1.612; H 0.363 0.644 2.453", "forms_compared_with_outer_waters": {"about": "Each is from its own search, and as DFT left it. Their free energies are by ωB97M-V and the learned potential's vibrations, and are unsure by about 10 kJ/mol. ", "forms": [{"form": "[Zn(C₂H₃O₂)₃(H₂O)₃]⁻", "spin": "singlet", "shape": "octahedral", "donors": {"carboxyl O of C₂H₃O₂": 3, "H₂O": 3}, "free_energy_kJ_per_mol": 0}, {"form": "[Zn(C₂H₃O₂)₃(H₂O)₂]⁻", "spin": "singlet", "shape": "trigonal bipyramidal", "donors": {"carboxyl O of C₂H₃O₂": 3, "H₂O": 2}, "free_energy_kJ_per_mol": 3}]}, "its_clusters_with_outer_waters": [{"hydrogen_bonds_given_to_the_outer_waters": 3, "hydrogen_bonds_taken_from_them": 9, "ωB97M-V_charge_on_them_e": -0.34, "B3LYP-D4_bonds_to_the_centre_Å": {"carboxyl O of C₂H₃O₂": [2.114, 2.136, 2.137], "H₂O": [2.126, 2.134, 2.162]}, "ωB97M-V_chemical_potential_less_that_with_no_outer_waters_kJ_per_mol": -17.4}], "the_first_cluster's_B3LYP-D4_atoms_Å": "Zn 0.000 0.000 0.000; O -0.594 -1.443 1.458; C -0.571 -1.364 2.721; C -1.203 -2.472 3.529; O -0.010 -0.411 3.349; H -1.905 -3.063 2.928; H -1.704 -2.060 4.415; H -0.397 -3.137 3.881; O -1.060 -1.050 -1.497; C -0.652 -1.788 -2.452; C -1.692 -2.301 -3.419; O 0.556 -2.121 -2.601; H -2.261 -3.101 -2.916; H -2.403 -1.504 -3.677; H -1.229 -2.712 -4.325; O 0.445 1.628 -1.311; C 0.269 2.853 -0.995; C 0.017 3.830 -2.119; O 0.275 3.267 0.197; H 0.191 4.866 -1.800; H 0.640 3.586 -2.991; H -1.037 3.728 -2.426; O -1.885 0.987 0.385; O 1.707 -1.192 -0.431; O 1.036 1.123 1.490; H -2.052 1.477 1.232; H -2.624 0.353 0.272; H 1.421 -1.616 -1.290; H 2.567 -0.725 -0.615; H 0.700 2.031 1.257; H 0.618 0.763 2.317; O 2.790 -1.002 3.585; H 3.217 -0.303 3.045; H 1.845 -0.750 3.600; O -1.019 -3.924 0.249; H -0.361 -4.421 0.782; H -0.956 -3.017 0.620; O 2.602 -2.918 1.560; H 2.682 -2.300 2.322; H 2.242 -2.357 0.834; O 3.714 0.989 1.743; H 2.739 1.141 1.636; H 4.069 1.815 2.104; O -1.351 1.380 4.892; H -0.836 0.672 4.435; H -0.686 1.921 5.344; O -3.550 -1.102 -0.416; H -4.239 -0.842 -1.046; H -2.724 -1.181 -0.953; O -2.452 2.452 2.574; H -2.075 3.335 2.352; H -2.025 2.166 3.414; O 2.162 -0.907 -4.490; H 1.583 -1.411 -3.872; H 2.934 -1.476 -4.626; O 4.043 0.080 -0.877; H 4.038 0.578 -0.031; H 3.667 0.672 -1.572; O 2.694 1.343 -2.924; H 1.849 1.442 -2.432; H 2.546 0.563 -3.508; O 0.971 -5.061 1.891; H 1.570 -4.270 1.829; H 0.609 -5.028 2.789; O -1.425 4.848 1.585; H -0.764 4.386 1.012; H -0.898 5.397 2.185"}], "run_times": ["a search by a learned potential (OrbMol-v2, with a cheap continuum), with single points and forces by B3LYP-D4 in C-PCM water in PySCF, 2 runs (27 to 31 atoms): 465 to 890 s each on 16 vCPUs (AMD EPYC, Intel Xeon).", "relaxation of the likeliest forms by B3LYP-D4 in C-PCM water, in PySCF, 2 runs (24 to 27 atoms): 340 to 1,165 s each on 8 vCPUs (AMD EPYC, Intel Xeon).", "a search by a learned potential (OrbMol-v2, with a cheap continuum), with single points by B3LYP-D4 in C-PCM water in PySCF, 2 runs (3 to 7 atoms): 18 to 34 s each on 8 vCPUs (AMD EPYC, Intel Xeon).", "relaxation of the likeliest forms by B3LYP-D4 in C-PCM water, in PySCF, 2 runs (3 to 7 atoms): 17 to 29 s each on 4 vCPUs (AMD EPYC).", "vibrations by B3LYP-D4 in C-PCM water, in PySCF, 2 runs (3 to 7 atoms): 5 to 31 s each on 4 vCPUs (AMD EPYC).", "def2-TZVPD single points in PySCF, in four functionals in SMD water, and in ωB97M-V also in C-PCM and a vacuum, 7 runs (3 to 24 atoms): 11 to 1,091 s each on 4 vCPUs (AMD EPYC, Intel Xeon).", "def2-TZVPD single points in PySCF, in four functionals in SMD water, and in ωB97M-V also in C-PCM and a vacuum, 4 runs (25 to 31 atoms): 559 to 899 s each on 8 vCPUs (AMD EPYC).", "vibrations by B3LYP-D4 in C-PCM water, in PySCF, 7 runs (21 to 31 atoms): 406 to 2,141 s each on 16 vCPUs (AMD EPYC).", "a search of outer waters by a learned potential (OrbMol-v2, with a cheap continuum), 7 runs (43 to 67 atoms): 577 to 1,705 s each on 32 vCPUs (AMD EPYC).", "relaxation with outer waters by B3LYP-D4 in C-PCM water, in PySCF, 4 runs (43 to 60 atoms): 378 to 1,085 s each on 16 vCPUs (AMD EPYC).", "def2-TZVPD single points in PySCF, in three functionals in SMD water, 3 runs (60 to 64 atoms): 1,258 to 1,854 s each on 32 vCPUs (AMD EPYC, Intel Xeon).", "relaxation with outer waters by B3LYP-D4 in C-PCM water, in PySCF, 3 runs (63 to 67 atoms): 943 to 1,135 s each on 32 vCPUs (AMD EPYC, Intel Xeon).", "vibrations with outer waters by B3LYP-D4 in C-PCM water, in PySCF, 10 runs (43 to 67 atoms): 1,061 to 5,038 s each on 32 vCPUs (AMD EPYC, Intel Xeon).", "def2-TZVPD single points in PySCF, in three functionals in SMD water, 3 runs (43 atoms): 897 to 1,159 s each on 8 vCPUs (AMD EPYC).", "relaxation of the likeliest forms by B3LYP-D4 in C-PCM water, in PySCF (31 atoms): 1,176 s on 16 vCPUs (AMD EPYC).", "def2-TZVPD single points in PySCF, in three functionals in SMD water (67 atoms): 1,022 s on 60 vCPUs (Intel Xeon)."]}